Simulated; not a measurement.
{"title": "NH₃(g) → NH₂* + H*, at two bonded surface atoms (bare Si and bare C) on otherwise H-covered 4H-SiC(11-20)", "sort": "dissociative adsorption", "process": "epitaxy on 4H-SiC from the vapour, or its doping, pretreatment or contamination", "equation": "NH₃(g) → NH₂* + H*", "surface": "H-covered 4H-SiC(11-20): the unreconstructed a-plane. Each dangling bond bears H, except at the reacting site. The site is two bonded surface atoms (Si and C), which are bare. What it costs to uncover a site isn't counted. In the equation, * marks a group on the surface.", "molecules": ["ammonia"], "series": [{"series": "dissociative adsorption, as the face changes (reaction: NH₃(g) → NH₂* + H*; crystal: 4H-SiC; cover of the other sites: H)", "what_changes": "the face", "here": "(11-20), at two bonded surface atoms (bare Si and bare C)"}, {"series": "dissociative adsorption, as the reaction changes (crystal: 4H-SiC; face: (11-20); cover of the other sites: H; at two bonded surface atoms (bare Si and bare C))", "what_changes": "the reaction", "here": "NH₃(g) → NH₂* + H*"}], "method": {"slab": "The slab has 5 atomic layers, and was built at the bulk's r²SCAN+rVV10 lattice constants. Its lowest layer is held, as is the underside's ending of H. The top's reconstruction and cover were chosen, and weren't tested against others. For this record DFT relaxed all but the 32 held atoms of the slab's 110 (Si₄₀C₄₀H₃₀), in a periodic cell of 10.65 by 10.07 Å at 90° (1.07 nm²) that is 22.5 Å high.", "dft": "Plane-wave PAW DFT in our DFT code, with a cutoff of 510 eV (around which the plane waves fade out), a 2×2 mesh of k-points shifted from Γ by 0.5 and 0.5 of a step, Gaussian smearing of 0.02 eV and a dipole correction. Each gas is one molecule in a box, at the same cutoff. Structures were converged on r²SCAN+rVV10's own forces, to 0.03 eV/Å unless a doubt says otherwise, by our optimiser, in which a learned potential only chooses the next point. Each energy is then a single point with a search for lower electronic states, magnetic ones included. The values in HSE06-D3(BJ), rev-vdW-DF2, RPBE and ωB97M-V are such single points on r²SCAN+rVV10's structures, and not those methods' own minima or saddles. RPBE has no dispersion term, so can put a state that dispersion binds, as it does a large adsorbed molecule, far too high.", "search": "Paths were searched with the potential PET-MAD (PET-MAD-S 1.6, learned from r²SCAN without spin), with D3(BJ) added. From 2 choices of reacting atoms it relaxed 100 poses with the bonds half made, tried to climb from 9 of them to saddles, and drove the bonds from 10 other starts, and found 15 paths, repeats included. The choices were of these sorts: NH₂ goes to the Si atom and H to the C atom; NH₂ goes to the C atom and H to the Si atom. One of the lowest paths was then tried in DFT. Each saddle has a negative curvature in DFT, and was followed down on both sides. A lower path, or another reaction altogether, may exist. Any barrier between the gas and the path's start wasn't searched for in DFT.", "zero_point_terms": "They are harmonic, from the vibrations of 15 atoms at and around the reacting bonds, with all the others held. Each is for r²SCAN+rVV10's own states, and needn't suit a method whose value is between others.", "warnings": "The optimiser's points go through the program's interface for dynamics, which can warn of a trajectory's energy whenever the search jumps to an unrelated structure. A real change of electronic state at a given structure shows against its single point, and is then listed as a doubt."}, "known_errors": ["This sort of step missed our check against measurements. Against 3 measured activation energies of hydrides' and HCl's sticking on Si(001) and Ge(001), with zero-point terms added and the lowest of our mechanisms for each, r²SCAN+rVV10 was off by 0.33 eV on average (98% of their mean size), and too low in each. On the same structures the error was 0.26 eV (77%) in HSE06-D3(BJ), 0.21 eV (62%) in rev-vdW-DF2, 0.19 eV (57%) in RPBE. An apparent activation energy of sticking is only a rough measure of the saddle's energy from the gas.", "In 94 random steps of this kind, a second search with two to four times the tries found a path more than 0.1 eV lower, or one with no barrier, in 6, where barriers averaged 1.0 eV. Six slower ones hadn't ended, and neither search can find a mechanism that wasn't among its routes.", "On our structures, mostly of non-metals, VASP's single points repeated 133 of r²SCAN+rVV10's barriers to 0.008 eV on average (1% of their mean size), and 159 reaction energies to 0.012 eV (1%). A finer k-mesh moved such values by under 0.01 eV on average (under 1%), and by 0.17 eV at most.", "Energies are electronic ones, extrapolated to no smearing, with no zero-point, thermal or entropy terms and no spin–orbit coupling. They hold for this slab and coverage, and the slab's size wasn't varied for this case."], "reacting_bonds": {"site_and_mechanism": "NH₂ goes to the Si atom and H to the C atom", "bonds_to_form": ["N111–Si9", "H112–C8"], "bonds_to_break": ["N111–H112"]}, "outcome": "One saddle was found on the path.", "values": [{"quantity": "barrier", "definition": "The energy of the saddle less that of the path's start.", "eV": {"r²SCAN+rVV10": 0.53, "HSE06-D3(BJ)": 0.54, "rev-vdW-DF2": 0.49, "RPBE": 0.48, "ωB97M-V": 0.64}, "agreement": "The slab's 4 methods with dispersion span 0.15 eV, or 28% of r²SCAN+rVV10's value.", "zero_point_term_to_add_eV": {"r²SCAN+rVV10": -0.15}}, {"quantity": "saddle's energy from the gas", "definition": "The energy of the saddle less that of the reactants apart. It's negative where the saddle lies below the gas's level.", "eV": {"r²SCAN+rVV10": -1.02, "HSE06-D3(BJ)": -1.05, "rev-vdW-DF2": -0.88, "RPBE": -0.33, "ωB97M-V": -0.95}, "agreement": "The slab's 4 methods with dispersion agree on the sign, and span 0.17 eV, or 17% of r²SCAN+rVV10's value. RPBE, without dispersion, has the same sign as r²SCAN+rVV10.", "zero_point_term_to_add_eV": {"r²SCAN+rVV10": 0.01}}, {"quantity": "reverse barrier", "definition": "The energy of the saddle less that of the path's end.", "eV": {"r²SCAN+rVV10": 2.45, "HSE06-D3(BJ)": 2.44, "rev-vdW-DF2": 2.35, "RPBE": 2.32, "ωB97M-V": 2.62}, "agreement": "The slab's 4 methods with dispersion span 0.27 eV, or 11% of r²SCAN+rVV10's value.", "zero_point_term_to_add_eV": {"r²SCAN+rVV10": -0.08}}, {"quantity": "adsorption energy", "definition": "The energy of the path's start less that of the reactants apart. It's negative where the gas binds. In that state Si9–N111 formed already, though none of the step's bonds has parted. Only places near the reacting sites were searched.", "eV": {"r²SCAN+rVV10": -1.55, "HSE06-D3(BJ)": -1.6, "rev-vdW-DF2": -1.37, "RPBE": -0.81, "ωB97M-V": -1.59}, "agreement": "The slab's 4 methods with dispersion agree on the sign, and span 0.23 eV, or 15% of r²SCAN+rVV10's value. RPBE, without dispersion, has the same sign as r²SCAN+rVV10.", "zero_point_term_to_add_eV": {"r²SCAN+rVV10": 0.16}}, {"quantity": "reaction energy", "definition": "The energy of the path's end less that of the reactants apart. It's negative where the step releases energy. The product is the minimum in which this path ends, and may not be the lowest.", "eV": {"r²SCAN+rVV10": -3.47, "HSE06-D3(BJ)": -3.49, "rev-vdW-DF2": -3.23, "RPBE": -2.65, "ωB97M-V": -3.57}, "agreement": "The slab's 4 methods with dispersion agree on the sign, and span 0.34 eV, or 10% of r²SCAN+rVV10's value. RPBE, without dispersion, has the same sign as r²SCAN+rVV10.", "zero_point_term_to_add_eV": {"r²SCAN+rVV10": 0.09}}], "rate_constants": {"about": "log₁₀ of rates in s⁻¹ over one saddle at one site, by harmonic transition-state theory. Each takes its method's energies, and r²SCAN+rVV10's quantum vibrations of the atoms that the zero-point terms cover, with those under 50 cm⁻¹ raised to that. The spread is that of the methods with dispersion. It isn't the whole error, since tunnelling, other paths, anharmonic motion and the other atoms' entropy are left out. None is given where a barrier is too low for the theory, or from a molecule that the method binds by under 3kT. They haven't been checked against measurements, and aren't rates of growth or etching.", "tables": [{"of": "From the gas over the saddle. It's for a free site and an ideal gas at 1 Torr, and holds while adsorbed molecules mostly desorb again. None is given where they would mostly fill the site.", "rates": [{"celsius": 1600, "log10_per_second": {"r²SCAN+rVV10": null, "HSE06-D3(BJ)": null, "rev-vdW-DF2": 4.6, "RPBE": 3.1, "ωB97M-V": 4.8}}]}, {"of": "From the path's start over the saddle. The molecule can desorb instead, so this doesn't rank gases by how readily they react.", "rates": [{"celsius": 1100, "log10_per_second": {"r²SCAN+rVV10": 11.3, "HSE06-D3(BJ)": 11.2, "rev-vdW-DF2": 11.4, "RPBE": 11.5, "ωB97M-V": 10.9}, "spread_in_decades": 0.5}, {"celsius": 1350, "log10_per_second": {"r²SCAN+rVV10": 11.5, "HSE06-D3(BJ)": 11.5, "rev-vdW-DF2": 11.7, "RPBE": 11.7, "ωB97M-V": 11.2}, "spread_in_decades": 0.5}, {"celsius": 1600, "log10_per_second": {"r²SCAN+rVV10": 11.7, "HSE06-D3(BJ)": 11.7, "rev-vdW-DF2": 11.8, "RPBE": 11.9, "ωB97M-V": 11.4}, "spread_in_decades": 0.4}]}, {"of": "Backwards from the path's end over the saddle.", "rates": [{"celsius": 1100, "log10_per_second": {"r²SCAN+rVV10": 3.9, "HSE06-D3(BJ)": 4.0, "rev-vdW-DF2": 4.3, "RPBE": 4.4, "ωB97M-V": 3.3}, "spread_in_decades": 1.0}, {"celsius": 1350, "log10_per_second": {"r²SCAN+rVV10": 5.3, "HSE06-D3(BJ)": 5.3, "rev-vdW-DF2": 5.6, "RPBE": 5.7, "ωB97M-V": 4.7}, "spread_in_decades": 0.9}, {"celsius": 1600, "log10_per_second": {"r²SCAN+rVV10": 6.3, "HSE06-D3(BJ)": 6.3, "rev-vdW-DF2": 6.6, "RPBE": 6.6, "ωB97M-V": 5.8}, "spread_in_decades": 0.8}]}]}, "states": {"about": "All of these are r²SCAN+rVV10's, unless a key names another method. An atom's number is its place in the cell, and a bonded neighbour is any atom within about 1.3 times the sum of the covalent radii, which at a saddle can be a mere contact. Energies count from the surface before the step, with any arriving gas far away. An imaginary wavenumber is from DFT's curvature along a direction that the optimiser's model gave, so its size is a lower limit. Stiff vibrations are the harmonic ones above 1300 cm⁻¹, of the atoms around the reacting bonds alone. A slab's gap and edges are those of the whole thin slab at its k-points, surface states and underside included, so they aren't the material's own. Those points omit Γ, so they can overstate even the slab's gap, and serve only to compare states. Where a molecule has no bound empty level, its LUMO is a state of its box. The dipole is the whole cell's, and is positive where its positive end is on top.", "in_order": [{"state": "the surface before the step", "is": "a minimum", "stiff_vibrations_per_cm": [2136, 2199, 3045], "bonded_neighbours_Å": {"C8": "Si9 1.73, Si6 1.82, Si26 1.84", "Si9": "C8 1.73, C11 1.83, C23 1.83"}, "bader_charges_e": {"C8": -2.76, "Si9": 2.71}, "gap_eV": {"r²SCAN+rVV10": 2.04, "HSE06-D3(BJ)": 2.71}, "band_edges_from_the_vacuum_eV": {"r²SCAN+rVV10": {"highest_filled": -5.06, "lowest_empty": -3.02}, "HSE06-D3(BJ)": {"highest_filled": -5.43, "lowest_empty": -2.73}}, "dipole_e_Å": -0.06}, {"state": "the arriving gas", "is": "a molecule of NH₃", "lengths_Å": {"N111–H112": 1.01}, "stiff_vibrations_per_cm": [1670, 1671, 3473, 3592, 3595], "bonded_neighbours_Å": {"N111": "H112 1.01, H113 1.01, H114 1.01", "H112": "N111 1.01"}, "bader_charges_e": {"N111": -1.05, "H112": 0.35}, "homo_lumo_gap_eV": {"r²SCAN+rVV10": 6.23, "HSE06-D3(BJ)": 6.76}}, {"state": "the path's start", "is": "a minimum", "energy_eV": -1.55, "lengths_Å": {"N111–Si9": 1.93, "H112–C8": 2.78, "N111–H112": 1.02}, "stiff_vibrations_per_cm": [1619, 1624, 2041, 2166, 3030, 3384, 3494, 3506], "bonded_neighbours_Å": {"C8": "Si9 1.76, Si6 1.81, Si26 1.81", "Si9": "C8 1.76, C11 1.85, C23 1.87, N111 1.93", "N111": "H113 1.02, H114 1.02, H112 1.02, Si9 1.93", "H112": "N111 1.02"}, "bader_charges_e": {"C8": -2.83, "Si9": 2.94, "N111": -1.29, "H112": 0.44, "sum over the atoms from the gas": 0.01}, "gap_eV": {"r²SCAN+rVV10": 2.95, "HSE06-D3(BJ)": 3.39}, "dipole_e_Å": 0.45}, {"state": "the saddle", "is": "a saddle", "energy_eV": -1.02, "lengths_Å": {"N111–Si9": 1.85, "H112–C8": 1.6, "N111–H112": 1.26}, "angles_deg": {"H112–N111–Si9": 72, "N111–H112–C8": 126}, "imaginary_wavenumber_per_cm": 1384, "stiff_vibrations_per_cm": [1441, 1529, 1707, 2071, 2160, 3033, 3492, 3591], "bonded_neighbours_Å": {"C8": "Si9 1.80, Si6 1.82, Si26 1.83", "Si9": "C8 1.80, C23 1.85, C11 1.85, N111 1.85, H112 1.89", "N111": "H113 1.01, H114 1.01, H112 1.26, Si9 1.85", "H112": "N111 1.26, Si9 1.89"}, "bader_charges_e": {"C8": -2.71, "Si9": 2.96, "N111": -1.41, "H112": 0.42, "sum over the atoms from the gas": -0.18}, "gap_eV": {"r²SCAN+rVV10": 3.53, "HSE06-D3(BJ)": 4.04}, "dipole_e_Å": 0.3}, {"state": "the path's end", "is": "a minimum", "energy_eV": -3.47, "lengths_Å": {"N111–Si9": 1.73, "H112–C8": 1.1, "N111–H112": 3.03}, "stiff_vibrations_per_cm": [1568, 2116, 2142, 3017, 3032, 3558, 3655], "bonded_neighbours_Å": {"C8": "H112 1.10, Si6 1.86, Si9 1.86, Si26 1.87", "Si9": "N111 1.73, C8 1.86, C11 1.87, C23 1.90", "N111": "H114 1.01, H113 1.01, Si9 1.73", "H112": "C8 1.10"}, "bader_charges_e": {"C8": -2.22, "Si9": 3.01, "N111": -1.57, "H112": 0.03, "sum over the atoms from the gas": -0.77}, "gap_eV": {"r²SCAN+rVV10": 3.94, "HSE06-D3(BJ)": 4.52}, "dipole_e_Å": 0.15}]}, "structures": {"about": "Positions in Å of the reacting groups and the atoms that hold them, with the vacuum along +z. The slab is periodic in its plane, so two bonded atoms may be printed a cell apart. The minima and saddles are r²SCAN+rVV10's.", "the path's start": "Si6 6.23 2.61 13.34; C8 6.21 4.41 13.32; Si9 4.59 5.08 13.22; C11 4.47 6.93 13.30; C23 3.54 4.41 11.84; Si26 7.09 5.03 11.86; N111 3.78 4.64 14.92; H112 4.57 4.57 15.56; H113 3.29 3.75 14.92; H114 3.14 5.36 15.24", "the saddle": "Si6 6.23 2.58 13.32; C8 6.21 4.41 13.32; Si9 4.54 5.07 13.22; C11 4.46 6.92 13.29; C23 3.52 4.40 11.83; Si26 7.12 5.03 11.86; N111 4.32 4.65 15.02; H112 5.55 4.64 14.76; H113 4.05 3.72 15.30; H114 3.93 5.34 15.65", "the path's end": "Si6 6.22 2.53 13.33; C8 6.20 4.39 13.31; Si9 4.46 5.07 13.38; C11 4.46 6.93 13.31; C23 3.56 4.41 11.85; Si26 7.11 5.04 11.80; N111 3.78 4.62 14.91; H112 6.72 4.73 14.21; H113 4.19 3.88 15.46; H114 3.35 5.32 15.49"}, "run_times": ["relaxations with the learned potential PET-MAD and D3(BJ) (110 atoms): 23 s on 8 vCPUs (AMD EPYC).", "search for the step's paths with the learned potential PET-MAD and D3(BJ) (114 atoms): 2,670 s on 16 vCPUs (AMD EPYC).", "r²SCAN+rVV10 relaxation in our DFT code, with the learned potential PET-MAD choosing the steps, 2 runs (110 to 114 atoms): 30 to 54 s each on 16 vCPUs (AMD EPYC, Intel Xeon).", "r²SCAN+rVV10 single point in our DFT code, with a search for lower electronic states, 5 runs (110 to 114 atoms): 50 to 285 s each on 16 vCPUs (AMD EPYC, Intel Xeon).", "r²SCAN+rVV10 relaxation of a molecule in our DFT code, with the learned potential PET-MAD choosing the steps (4 atoms): 12 s on 8 vCPUs (AMD EPYC).", "r²SCAN+rVV10 single point of a molecule in our DFT code, with a search for lower electronic states (4 atoms): 13 s on 8 vCPUs (AMD EPYC).", "r²SCAN+rVV10 search for saddles and their ends in our DFT code, with the learned potential PET-MAD choosing the steps (114 atoms): 770 s on 16 vCPUs (Intel Xeon 6975P-C).", "rev-vdW-DF2 single point of a molecule in our DFT code, with a search for lower electronic states (4 atoms): 10 s on 8 vCPUs (AMD EPYC).", "RPBE single point of a molecule in our DFT code, with a search for lower electronic states (4 atoms): 6 s on 8 vCPUs (AMD EPYC).", "HSE06-D3(BJ) single point of a molecule in our DFT code, with a search for lower electronic states (4 atoms): 11 s on 8 vCPUs (AMD EPYC).", "ωB97M-V single point of a molecule in our DFT code, with a search for lower electronic states (4 atoms): 32 s on 8 vCPUs (AMD EPYC).", "rev-vdW-DF2 single point in our DFT code, with a search for lower electronic states (110 atoms): 33 s on 16 vCPUs (AMD EPYC).", "RPBE single point in our DFT code, with a search for lower electronic states (110 atoms): 26 s on 16 vCPUs (AMD EPYC).", "HSE06-D3(BJ) single point in our DFT code, with a search for lower electronic states (110 atoms): 19 s on one H200.", "ωB97M-V single point in our DFT code, with a search for lower electronic states (110 atoms): 35 s on one H200.", "rev-vdW-DF2 single points on 3 structures in our DFT code, with a search for lower electronic states (114 atoms): 132 s on 16 vCPUs (AMD EPYC).", "RPBE single points on 3 structures in our DFT code, with a search for lower electronic states (114 atoms): 92 s on 16 vCPUs (AMD EPYC).", "HSE06-D3(BJ) single points on 3 structures in our DFT code, with a search for lower electronic states (114 atoms): 757 s on 16 vCPUs (AMD EPYC).", "ωB97M-V single points on 3 structures in our DFT code, with a search for lower electronic states (114 atoms): 8,996 s on 16 vCPUs (Intel Xeon).", "r²SCAN+rVV10 force constants by finite differences in our DFT code, 4 runs (110 to 114 atoms): 304 to 832 s each on 16 vCPUs (AMD EPYC, Intel Xeon).", "r²SCAN+rVV10 force constants by finite differences in our DFT code (4 atoms): 40 s on 8 vCPUs (AMD EPYC)."]}